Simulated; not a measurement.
{"subject": "A step of wet etching: the Si–N bond of Si(NH₂)F₂–NHSiH₃, attacked in water by H₂PO₄⁻, with 3 further water molecules", "context": "The cluster is a free molecule that stands for one site of silicon nitride, with no lattice to hold it. The etchant is met in hot phosphoric acid. Clusters and etchants are crossed systematically, so this needn't be a workable etch, and one step's rate isn't a film's etch rate.", "cluster_smiles": "N[Si:1](F)(F)[NH:2][SiH3]", "etchant_smiles": "[O-:3]P(O)(O)=O", "numbered_atoms": "1 is the centre, 2 leaves it, and 3 or an atom like it attacks. Protons on N, O, S and halogens are free to move, so the names are of the starting forms.", "total_charge": -1, "method": {"search": "A learned potential (OrbMol-v2), with a correction for the solvent that we fitted to DFT, searched at random for the complexes, intermediates and saddles, with protons passing directly or by way of the other molecules. It kept only paths on which the named etchant breaks the named bond, though a water may bind the centre too, and which leave the cluster's other bonds whole. So an attack by another of the molecules, on another bond or on a capping group may be faster. Most of that search ran on a quicker network that we taught to copy the potential, which then refined the lowest. All structures are closed shells, so no path by way of radicals, or of the solid's own electrons and holes, was searched.", "structures_and_vibrations": "B3LYP-D4 in PySCF, in a C-PCM continuum of water with SMD's radii (but at least 2 Å for metals), then converged the lowest candidates, followed each saddle downhill to both its ends by relaxations in short steps, and gave the vibrations, by differences of its forces. Its basis is def2-SVP on H to F, and def2-TZVP on heavier atoms without the main groups' f functions, with diffuse functions on N, chalcogens and halogens. Every structure, vibration and energy here is from DFT or beyond. ", "energies": "Final energies are single points by PySCF, in the def2-TZVPD basis with density fitting, in SMD's continuum of water at 25 °C, with SMD18's radii for Br and I and at least 2 Å for each metal. Elements past Kr have def2's scalar-relativistic core potentials, and there is no other relativity, no spin–orbit coupling and no counterpoise correction. The second continuum is C-PCM, with 1.2 times the van der Waals radii (1.32 Å for H, and at least 2.4 Å for metals) and no surface tensions. The values in a vacuum are on the same structures. There most ions with two or more negative charges don't bind their last electrons, which only the basis holds in. CCSD(T) is a composite estimate of its basis limit in a vacuum, with ωB97M-V's solvation energy added: Hartree–Fock in quadruple zeta, MP2's correlation extrapolated from triple and quadruple zeta (both by PySCF), and Psi4's DLPNO-CCSD(T) less its local MP2 in triple zeta, with its normal cut-offs, but for a tight one on pairs and looser ones on triples. The bases are jun-cc-pV(n+d)Z for H, B to F and Al to Cl, cc-pwCVnZ for the d block, and aug-cc-pwCVnZ less its highest diffuse shell for the heavier p block, with core potentials from Cu on. The d block's outer cores and the heavier p block's d shells are correlated, and other cores are frozen. On 14 small reactions of ours, the local approximation was 0.014 eV (0.6% of their mean size) from canonical CCSD(T) on average, and at most 0.04 eV (3%), and bound every complex a little too weakly.", "charges_and_bond_orders": "Charges, Wiberg's bond orders (both in intrinsic atomic orbitals) and frontier levels are ωB97M-V's in SMD. Atoms are numbered by their lines in that point's own structure, and angles are in degrees.", "free_energies": "A free energy adds to each method's energy the zero-point and thermal terms of a rigid rotor and harmonic oscillator, with Grimme's free-rotor entropy for soft modes, at 1 mol/L. Each state is the lowest arrangement that was found for it, with no symmetry number or entropy of conformers, so values are for one bond. Changes of conformer and of hydrogen bonds, the moves of protons away from an intermediate's centre or within the reactants' and products' complexes, and a metal's uptake of water are all taken to be fast.", "barriers_and_rates": "The barrier is the largest rise in free energy along the path, from the separate reactants, their complex, or any intermediate that is reached before that rise's top. B3LYP-D4, with estimated thermal terms, judges which minima off the path are so reached. But where such a minimum seemed deep enough to raise the barrier, and its way in lay within about 30 kJ/mol of that top, ωB97M-V at 25 °C settles it for all methods. Every method's barrier is along the path that is lowest by ωB97M-V, which needn't be its own lowest. Rates are Eyring's, with no tunnelling or recrossing. The continuum is that of pure water at 25 °C at every temperature, which is a rough stand-in for a hot or concentrated bath, and its own entropy is counted in the energy. Bringing molecules together costs a gas's entropy here, so a barrier from the separate reactants probably grows too fast with temperature, by roughly 15 kJ/mol in 100 K, and these rates give no reliable activation energy."}, "known_errors": "These calculations missed their check against measurements, in every method. On 31 measured rates of molecules in water, ωB97M-V's barriers are 13 kJ/mol (17%) off on average, which is over a hundredfold in rate. It orders 49 of 53 clearly different pairs of molecules' rates rightly, but its differences are about as far off as the measured ones are large. Against 19 etch rates of Si, Ge and their compounds, each taken as one site's barrier, it's 27 kJ/mol (30%) off, and orders only 16 of 21 clear pairs rightly, so it doesn't predict selectivities. Its 22 activation energies are 30 kJ/mol (51%) too low on average. No molecule tested an oxidation, fluoride's attack on Si, or any bond of Si or Ge but Si–O, and nothing tested HfO₂, ZrO₂, a low-k film or any III–V compound but AlN. For Si–N bonds, ωB97M-V's barriers are 38 kJ/mol (40%) too low on average against six etch rates of silicon nitride, and they wrongly make it faster than silica in dilute HF. In our own tests, three new searches in place of the one, with an earlier and less thorough way of following them up, moved 102 barriers by 4 kJ/mol (6%) on average, 13 of them by over 10, and by at most 26. Converging and vibrating the structures again in a triple-zeta basis on every atom moved 21 smaller cases' barriers by 1.2 kJ/mol (1.4%) on average, and by at most 4. The forces leave out the grid's response. Adding it, on a finer grid, moved 34 structures' free energies by 0.3 kJ/mol on average (0.4% of a typical barrier), and by at most 3.", "separate_reactants": {"about": "The zero of every level is the cluster alone at 1 mol/L, and the etchant together with its waters at 1 mol/L, each in the continuum.", "cluster": {"centre": "Si2", "centre's_charge": 1.97, "centre's_neighbours": [{"atoms": "Si2–N5", "group": "NH(Si), which leaves", "length_ang": 1.686, "bond_order": 0.83, "charge": -1.21, "hydrogen_bonds_accepted": 0}, {"atoms": "Si2–N1", "group": "NH₂", "length_ang": 1.676, "bond_order": 0.87, "charge": -1.06, "hydrogen_bonds_accepted": 0, "angle_from_the_leaving_atom": 112}, {"atoms": "Si2–F3", "group": "F", "length_ang": 1.616, "bond_order": 0.62, "charge": -0.59, "hydrogen_bonds_accepted": 0, "angle_from_the_leaving_atom": 107}, {"atoms": "Si2–F4", "group": "F", "length_ang": 1.615, "bond_order": 0.62, "charge": -0.59, "hydrogen_bonds_accepted": 0, "angle_from_the_leaving_atom": 114}], "highest_filled_eV": -10.246, "lowest_empty_eV": 0.798}, "etchant_with_its_waters": {"molecules": "H₂PO₄⁻ + 3 H₂O", "highest_filled_eV": -10.132}}, "mechanism": "associative: the centre takes a new group, and the bond breaks afterwards", "lowest_path_found": [{"point": "the reactants' complex", "molecules": "Si₂H₆N₂F₂ + H₂PO₄⁻ + 3 H₂O", "free_energy_at_25_C_kJ_per_mol": {"ωB97M-V": 20.5, "PBE0-D3(BJ)": 14.2, "r²SCAN-D4": 13.8, "LC-ωPBE-D3(BJ)": 19.2, "ωB97M-V in C-PCM": 19.3}, "energy_without_thermal_terms_by_ωB97M-V_kJ_per_mol": -40.4, "centre": "Si2", "centre's_charge": 1.96, "centre's_neighbours": [{"atoms": "Si2–N5", "group": "NH(Si), which leaves", "length_ang": 1.675, "bond_order": 0.86, "charge": -1.22, "hydrogen_bonds_accepted": 0}, {"atoms": "Si2–N1", "group": "NH₂", "length_ang": 1.705, "bond_order": 0.81, "charge": -1.03, "hydrogen_bonds_accepted": 1, "angle_from_the_leaving_atom": 112}, {"atoms": "Si2–F3", "group": "F", "length_ang": 1.613, "bond_order": 0.62, "charge": -0.58, "hydrogen_bonds_accepted": 0, "angle_from_the_leaving_atom": 115}, {"atoms": "Si2–F4", "group": "F", "length_ang": 1.613, "bond_order": 0.63, "charge": -0.58, "hydrogen_bonds_accepted": 0, "angle_from_the_leaving_atom": 108}]}, {"point": "saddle 1", "what": "Between the two ends of its descents, Si2–O7 forms and H22 moves from O10 to N1.", "unstable_mode_per_cm": "137i", "that_mode_mostly_changes": ["Si2–O7"], "free_energy_at_25_C_kJ_per_mol": {"ωB97M-V": 31.4, "PBE0-D3(BJ)": 35.3, "r²SCAN-D4": 33.4, "LC-ωPBE-D3(BJ)": 31.0, "ωB97M-V in C-PCM": 31.3}, "energy_without_thermal_terms_by_ωB97M-V_kJ_per_mol": -23.7, "centre": "Si2", "centre's_charge": 1.92, "centre's_neighbours": [{"atoms": "Si2–N5", "group": "NH(Si), which leaves", "length_ang": 1.696, "bond_order": 0.83, "charge": -1.19, "hydrogen_bonds_accepted": 0}, {"atoms": "Si2–N1", "group": "NH₂", "length_ang": 1.739, "bond_order": 0.74, "charge": -1.01, "hydrogen_bonds_accepted": 1, "angle_from_the_leaving_atom": 122}, {"atoms": "Si2–F3", "group": "F", "length_ang": 1.617, "bond_order": 0.62, "charge": -0.58, "hydrogen_bonds_accepted": 0, "angle_from_the_leaving_atom": 120}, {"atoms": "Si2–F4", "group": "F", "length_ang": 1.653, "bond_order": 0.57, "charge": -0.62, "hydrogen_bonds_accepted": 0, "angle_from_the_leaving_atom": 98}, {"atoms": "Si2–O7", "group": "O(P)", "length_ang": 2.311, "bond_order": 0.2, "charge": -0.99, "hydrogen_bonds_accepted": 1, "angle_from_the_leaving_atom": 81}], "other_changing_bonds": [{"atoms": "O10–H22", "length_ang": 1.025, "bond_order": 0.66}], "other_imaginary_modes_counted_as_real_per_cm": ["10i"]}, {"point": "intermediate 1", "what": "an adduct", "molecules": "Si₂H₈PN₂O₄F₂⁻ + 3 H₂O", "free_energy_at_25_C_kJ_per_mol": {"ωB97M-V": -35.5, "PBE0-D3(BJ)": -33.0, "r²SCAN-D4": -38.9, "LC-ωPBE-D3(BJ)": -37.9, "ωB97M-V in C-PCM": -35.4}, "energy_without_thermal_terms_by_ωB97M-V_kJ_per_mol": -108.5, "centre": "Si2", "centre's_charge": 1.9, "centre's_neighbours": [{"atoms": "Si2–N5", "group": "NH(Si), which leaves", "length_ang": 1.712, "bond_order": 0.79, "charge": -1.19, "hydrogen_bonds_accepted": 0}, {"atoms": "Si2–N1", "group": "NH₃", "length_ang": 1.937, "bond_order": 0.46, "charge": -0.78, "hydrogen_bonds_accepted": 0, "angle_from_the_leaving_atom": 92}, {"atoms": "Si2–F3", "group": "F", "length_ang": 1.712, "bond_order": 0.49, "charge": -0.62, "hydrogen_bonds_accepted": 0, "angle_from_the_leaving_atom": 91}, {"atoms": "Si2–F4", "group": "F", "length_ang": 1.641, "bond_order": 0.59, "charge": -0.6, "hydrogen_bonds_accepted": 0, "angle_from_the_leaving_atom": 122}, {"atoms": "Si2–O11", "group": "O(P)", "length_ang": 1.676, "bond_order": 0.64, "charge": -0.99, "hydrogen_bonds_accepted": 0, "angle_from_the_leaving_atom": 124}]}, {"point": "saddle 2", "what": "Between the two ends of its descents, Si2–O14 forms.", "unstable_mode_per_cm": "76i", "that_mode_mostly_changes": ["Si2–O14"], "free_energy_at_25_C_kJ_per_mol": {"ωB97M-V": -2.3, "PBE0-D3(BJ)": 2.1, "r²SCAN-D4": -3.7, "LC-ωPBE-D3(BJ)": -4.8, "ωB97M-V in C-PCM": 0.6}, "energy_without_thermal_terms_by_ωB97M-V_kJ_per_mol": -75.1, "centre": "Si2", "centre's_charge": 1.89, "centre's_neighbours": [{"atoms": "Si2–N5", "group": "NH(Si), which leaves", "length_ang": 1.719, "bond_order": 0.75, "charge": -1.2, "hydrogen_bonds_accepted": 0}, {"atoms": "Si2–N1", "group": "NH₃", "length_ang": 1.904, "bond_order": 0.49, "charge": -0.77, "hydrogen_bonds_accepted": 0, "angle_from_the_leaving_atom": 105}, {"atoms": "Si2–F3", "group": "F", "length_ang": 1.679, "bond_order": 0.54, "charge": -0.63, "hydrogen_bonds_accepted": 0, "angle_from_the_leaving_atom": 100}, {"atoms": "Si2–F4", "group": "F", "length_ang": 1.687, "bond_order": 0.54, "charge": -0.58, "hydrogen_bonds_accepted": 1, "angle_from_the_leaving_atom": 108}, {"atoms": "Si2–O11", "group": "O(P)", "length_ang": 1.71, "bond_order": 0.58, "charge": -0.99, "hydrogen_bonds_accepted": 0, "angle_from_the_leaving_atom": 96}, {"atoms": "Si2–O14", "group": "OH₂", "length_ang": 2.774, "bond_order": 0.09, "charge": -0.81, "hydrogen_bonds_accepted": 0, "angle_from_the_leaving_atom": 177}]}, {"point": "intermediate 2", "what": "an adduct", "molecules": "Si₂H₁₀PN₂O₅F₂⁻ + 2 H₂O", "free_energy_at_25_C_kJ_per_mol": {"ωB97M-V": -17.5, "PBE0-D3(BJ)": -14.0, "r²SCAN-D4": -20.9, "LC-ωPBE-D3(BJ)": -22.8, "ωB97M-V in C-PCM": -16.4}, "energy_without_thermal_terms_by_ωB97M-V_kJ_per_mol": -94.0, "centre": "Si2", "centre's_charge": 1.85, "centre's_neighbours": [{"atoms": "Si2–N5", "group": "NH(Si), which leaves", "length_ang": 1.763, "bond_order": 0.68, "charge": -1.2, "hydrogen_bonds_accepted": 0}, {"atoms": "Si2–N1", "group": "NH₃", "length_ang": 1.944, "bond_order": 0.45, "charge": -0.77, "hydrogen_bonds_accepted": 0, "angle_from_the_leaving_atom": 94}, {"atoms": "Si2–F3", "group": "F", "length_ang": 1.692, "bond_order": 0.51, "charge": -0.64, "hydrogen_bonds_accepted": 0, "angle_from_the_leaving_atom": 95}, {"atoms": "Si2–F4", "group": "F", "length_ang": 1.726, "bond_order": 0.49, "charge": -0.6, "hydrogen_bonds_accepted": 1, "angle_from_the_leaving_atom": 98}, {"atoms": "Si2–O11", "group": "O(P)", "length_ang": 1.747, "bond_order": 0.54, "charge": -0.99, "hydrogen_bonds_accepted": 0, "angle_from_the_leaving_atom": 92}, {"atoms": "Si2–O14", "group": "OH₂", "length_ang": 1.971, "bond_order": 0.37, "charge": -0.71, "hydrogen_bonds_accepted": 0, "angle_from_the_leaving_atom": 178}]}, {"point": "saddle 3", "what": "Between the two ends of its descents, H21 moves from O7 to N5.", "unstable_mode_per_cm": "874i", "that_mode_mostly_changes": ["N5–H21", "O7–H21"], "free_energy_at_25_C_kJ_per_mol": {"ωB97M-V": -8.9, "PBE0-D3(BJ)": -13.1, "r²SCAN-D4": -25.2, "LC-ωPBE-D3(BJ)": -20.5, "ωB97M-V in C-PCM": 2.7}, "energy_without_thermal_terms_by_ωB97M-V_kJ_per_mol": -80.2, "centre": "Si2", "centre's_charge": 1.86, "centre's_neighbours": [{"atoms": "Si2–N5", "group": "NH(Si), which leaves", "length_ang": 1.85, "bond_order": 0.57, "charge": -1.07, "hydrogen_bonds_accepted": 1}, {"atoms": "Si2–N1", "group": "NH₃", "length_ang": 1.944, "bond_order": 0.46, "charge": -0.75, "hydrogen_bonds_accepted": 0, "angle_from_the_leaving_atom": 179}, {"atoms": "Si2–F3", "group": "F", "length_ang": 1.698, "bond_order": 0.51, "charge": -0.64, "hydrogen_bonds_accepted": 0, "angle_from_the_leaving_atom": 92}, {"atoms": "Si2–F4", "group": "F", "length_ang": 1.703, "bond_order": 0.49, "charge": -0.6, "hydrogen_bonds_accepted": 1, "angle_from_the_leaving_atom": 92}, {"atoms": "Si2–O11", "group": "O(P)", "length_ang": 1.727, "bond_order": 0.57, "charge": -1.02, "hydrogen_bonds_accepted": 0, "angle_from_the_leaving_atom": 95}, {"atoms": "Si2–O14", "group": "OH₂", "length_ang": 1.875, "bond_order": 0.42, "charge": -0.71, "hydrogen_bonds_accepted": 0, "angle_from_the_leaving_atom": 90}], "other_changing_bonds": [{"atoms": "N5–H21", "length_ang": 1.34, "bond_order": 0.38}, {"atoms": "O7–H21", "length_ang": 1.171, "bond_order": 0.46}]}, {"point": "intermediate 3", "what": "an adduct", "molecules": "Si₂H₁₀PN₂O₅F₂⁻ + 2 H₂O", "free_energy_at_25_C_kJ_per_mol": {"ωB97M-V": -15.6, "PBE0-D3(BJ)": -16.6, "r²SCAN-D4": -25.2, "LC-ωPBE-D3(BJ)": -28.2, "ωB97M-V in C-PCM": 7.6}, "energy_without_thermal_terms_by_ωB97M-V_kJ_per_mol": -98.6, "centre": "Si2", "centre's_charge": 1.88, "centre's_neighbours": [{"atoms": "Si2–N5", "group": "NH₂(Si), which leaves", "length_ang": 1.939, "bond_order": 0.46, "charge": -0.92, "hydrogen_bonds_accepted": 0}, {"atoms": "Si2–N1", "group": "NH₃", "length_ang": 1.895, "bond_order": 0.5, "charge": -0.78, "hydrogen_bonds_accepted": 0, "angle_from_the_leaving_atom": 177}, {"atoms": "Si2–F3", "group": "F", "length_ang": 1.691, "bond_order": 0.52, "charge": -0.64, "hydrogen_bonds_accepted": 0, "angle_from_the_leaving_atom": 88}, {"atoms": "Si2–F4", "group": "F", "length_ang": 1.697, "bond_order": 0.51, "charge": -0.61, "hydrogen_bonds_accepted": 1, "angle_from_the_leaving_atom": 89}, {"atoms": "Si2–O11", "group": "O(P)", "length_ang": 1.701, "bond_order": 0.59, "charge": -1.01, "hydrogen_bonds_accepted": 0, "angle_from_the_leaving_atom": 88}, {"atoms": "Si2–O14", "group": "OH₂", "length_ang": 1.85, "bond_order": 0.43, "charge": -0.72, "hydrogen_bonds_accepted": 0, "angle_from_the_leaving_atom": 91}]}, {"point": "saddle 4", "what": "Between the two ends of its descents, H27 moves from O12 to O10 and H28 moves from O14 to O12.", "unstable_mode_per_cm": "681i", "that_mode_mostly_changes": ["O12–H28", "O14–H28"], "free_energy_at_25_C_kJ_per_mol": {"ωB97M-V": -15.1, "PBE0-D3(BJ)": -17.8, "r²SCAN-D4": -29.9, "LC-ωPBE-D3(BJ)": -28.2, "ωB97M-V in C-PCM": -0.9}, "energy_without_thermal_terms_by_ωB97M-V_kJ_per_mol": -89.9, "centre": "Si2", "centre's_charge": 1.88, "centre's_neighbours": [{"atoms": "Si2–N5", "group": "NH₂(Si), which leaves", "length_ang": 1.937, "bond_order": 0.46, "charge": -0.93, "hydrogen_bonds_accepted": 0}, {"atoms": "Si2–N1", "group": "NH₃", "length_ang": 1.918, "bond_order": 0.48, "charge": -0.77, "hydrogen_bonds_accepted": 0, "angle_from_the_leaving_atom": 177}, {"atoms": "Si2–F3", "group": "F", "length_ang": 1.693, "bond_order": 0.52, "charge": -0.64, "hydrogen_bonds_accepted": 0, "angle_from_the_leaving_atom": 89}, {"atoms": "Si2–F4", "group": "F", "length_ang": 1.696, "bond_order": 0.51, "charge": -0.64, "hydrogen_bonds_accepted": 0, "angle_from_the_leaving_atom": 89}, {"atoms": "Si2–O11", "group": "O(P)", "length_ang": 1.7, "bond_order": 0.58, "charge": -1.03, "hydrogen_bonds_accepted": 0, "angle_from_the_leaving_atom": 88}, {"atoms": "Si2–O14", "group": "OH₂", "length_ang": 1.82, "bond_order": 0.46, "charge": -0.76, "hydrogen_bonds_accepted": 0, "angle_from_the_leaving_atom": 91}], "other_changing_bonds": [{"atoms": "O10–H27", "length_ang": 1.425, "bond_order": 0.26}, {"atoms": "O12–H27", "length_ang": 1.07, "bond_order": 0.58}, {"atoms": "O12–H28", "length_ang": 1.229, "bond_order": 0.4}, {"atoms": "O14–H28", "length_ang": 1.19, "bond_order": 0.43}]}, {"point": "intermediate 4", "what": "an adduct", "molecules": "Si₂H₁₀PN₂O₅F₂⁻ + 2 H₂O", "free_energy_at_25_C_kJ_per_mol": {"ωB97M-V": -58.7, "PBE0-D3(BJ)": -53.8, "r²SCAN-D4": -61.3, "LC-ωPBE-D3(BJ)": -66.9, "ωB97M-V in C-PCM": -51.5}, "energy_without_thermal_terms_by_ωB97M-V_kJ_per_mol": -142.6, "centre": "Si2", "centre's_charge": 1.87, "centre's_neighbours": [{"atoms": "Si2–N5", "group": "NH₂(Si), which leaves", "length_ang": 1.953, "bond_order": 0.45, "charge": -0.92, "hydrogen_bonds_accepted": 0}, {"atoms": "Si2–N1", "group": "NH₃", "length_ang": 1.915, "bond_order": 0.48, "charge": -0.77, "hydrogen_bonds_accepted": 0, "angle_from_the_leaving_atom": 176}, {"atoms": "Si2–F3", "group": "F", "length_ang": 1.705, "bond_order": 0.5, "charge": -0.65, "hydrogen_bonds_accepted": 0, "angle_from_the_leaving_atom": 89}, {"atoms": "Si2–F4", "group": "F", "length_ang": 1.724, "bond_order": 0.48, "charge": -0.62, "hydrogen_bonds_accepted": 1, "angle_from_the_leaving_atom": 88}, {"atoms": "Si2–O11", "group": "O(P)", "length_ang": 1.742, "bond_order": 0.54, "charge": -0.99, "hydrogen_bonds_accepted": 0, "angle_from_the_leaving_atom": 88}, {"atoms": "Si2–O14", "group": "OH", "length_ang": 1.736, "bond_order": 0.58, "charge": -0.9, "hydrogen_bonds_accepted": 1, "angle_from_the_leaving_atom": 91}], "imaginary_modes_counted_as_real_per_cm": ["15i"]}, {"point": "saddle 5", "what": "Between the two ends of its descents, Si2–N5 breaks.", "unstable_mode_per_cm": "47i", "that_mode_mostly_changes": ["Si2–N5"], "free_energy_at_25_C_kJ_per_mol": {"ωB97M-V": -28.9, "PBE0-D3(BJ)": -21.5, "r²SCAN-D4": -33.6, "LC-ωPBE-D3(BJ)": -29.3, "ωB97M-V in C-PCM": -23.2}, "energy_without_thermal_terms_by_ωB97M-V_kJ_per_mol": -98.7, "centre": "Si2", "centre's_charge": 1.94, "centre's_neighbours": [{"atoms": "Si2–N5", "group": "NH₂(Si), which leaves", "length_ang": 3.152, "bond_order": 0.04, "charge": -1.02, "hydrogen_bonds_accepted": 0}, {"atoms": "Si2–N1", "group": "NH₃", "length_ang": 1.938, "bond_order": 0.45, "charge": -0.76, "hydrogen_bonds_accepted": 0, "angle_from_the_leaving_atom": 79}, {"atoms": "Si2–F3", "group": "F", "length_ang": 1.676, "bond_order": 0.55, "charge": -0.62, "hydrogen_bonds_accepted": 0, "angle_from_the_leaving_atom": 88}, {"atoms": "Si2–F4", "group": "F", "length_ang": 1.65, "bond_order": 0.58, "charge": -0.6, "hydrogen_bonds_accepted": 0, "angle_from_the_leaving_atom": 71}, {"atoms": "Si2–O11", "group": "O(P)", "length_ang": 1.665, "bond_order": 0.65, "charge": -1.0, "hydrogen_bonds_accepted": 0, "angle_from_the_leaving_atom": 171}, {"atoms": "Si2–O14", "group": "OH", "length_ang": 1.671, "bond_order": 0.7, "charge": -0.9, "hydrogen_bonds_accepted": 1, "angle_from_the_leaving_atom": 73}]}, {"point": "the products' complex", "molecules": "SiH₅PNO₅F₂⁻ + SiH₅N + 2 H₂O", "free_energy_at_25_C_kJ_per_mol": {"ωB97M-V": -56.1, "PBE0-D3(BJ)": -55.9, "r²SCAN-D4": -63.6, "LC-ωPBE-D3(BJ)": -60.8, "ωB97M-V in C-PCM": -52.0}, "energy_without_thermal_terms_by_ωB97M-V_kJ_per_mol": -127.0, "centre": "Si2", "centre's_charge": 1.96, "centre's_neighbours": [{"atoms": "Si2–N5", "group": "NH₂(Si), which leaves", "length_ang": 3.889, "bond_order": 0, "charge": -0.99, "hydrogen_bonds_accepted": 1}, {"atoms": "Si2–N1", "group": "NH₃", "length_ang": 1.93, "bond_order": 0.46, "charge": -0.78, "hydrogen_bonds_accepted": 0}, {"atoms": "Si2–F3", "group": "F", "length_ang": 1.7, "bond_order": 0.52, "charge": -0.62, "hydrogen_bonds_accepted": 1}, {"atoms": "Si2–F4", "group": "F", "length_ang": 1.636, "bond_order": 0.59, "charge": -0.6, "hydrogen_bonds_accepted": 0}, {"atoms": "Si2–O11", "group": "O(P)", "length_ang": 1.649, "bond_order": 0.67, "charge": -1.0, "hydrogen_bonds_accepted": 0}, {"atoms": "Si2–O14", "group": "OH", "length_ang": 1.658, "bond_order": 0.73, "charge": -0.91, "hydrogen_bonds_accepted": 0}]}], "another_path": {"mechanism": "associative: the centre takes a new group, and the bond breaks afterwards", "points": ["the reactants' complex", {"point": "saddle 6", "what": "Between the two ends of its descents, Si2–O11 forms.", "unstable_mode_per_cm": "19i", "that_mode_mostly_changes": ["Si2–O11"], "free_energy_at_25_C_kJ_per_mol": {"ωB97M-V": 32.9, "PBE0-D3(BJ)": 30.6, "r²SCAN-D4": 28.0, "LC-ωPBE-D3(BJ)": 33.2, "ωB97M-V in C-PCM": 29.9}, "energy_without_thermal_terms_by_ωB97M-V_kJ_per_mol": -25.2, "centre": "Si2", "centre's_charge": 1.95, "centre's_neighbours": [{"atoms": "Si2–N5", "group": "NH(Si), which leaves", "length_ang": 1.685, "bond_order": 0.82, "charge": -1.22, "hydrogen_bonds_accepted": 0}, {"atoms": "Si2–N1", "group": "NH₂", "length_ang": 1.706, "bond_order": 0.8, "charge": -1.03, "hydrogen_bonds_accepted": 1, "angle_from_the_leaving_atom": 119}, {"atoms": "Si2–F3", "group": "F", "length_ang": 1.621, "bond_order": 0.61, "charge": -0.59, "hydrogen_bonds_accepted": 0, "angle_from_the_leaving_atom": 105}, {"atoms": "Si2–F4", "group": "F", "length_ang": 1.614, "bond_order": 0.62, "charge": -0.58, "hydrogen_bonds_accepted": 0, "angle_from_the_leaving_atom": 112}, {"atoms": "Si2–O11", "group": "O(P)", "length_ang": 2.928, "bond_order": 0.06, "charge": -1.1, "hydrogen_bonds_accepted": 0, "angle_from_the_leaving_atom": 82}]}, {"point": "intermediate 5", "what": "an adduct", "molecules": "Si₂H₈PN₂O₄F₂⁻ + 3 H₂O", "free_energy_at_25_C_kJ_per_mol": {"ωB97M-V": 6.0, "PBE0-D3(BJ)": 9.3, "r²SCAN-D4": 2.2, "LC-ωPBE-D3(BJ)": 5.5, "ωB97M-V in C-PCM": 1.2}, "energy_without_thermal_terms_by_ωB97M-V_kJ_per_mol": -59.5, "centre": "Si2", "centre's_charge": 1.85, "centre's_neighbours": [{"atoms": "Si2–N5", "group": "NH(Si), which leaves", "length_ang": 1.731, "bond_order": 0.75, "charge": -1.19, "hydrogen_bonds_accepted": 0}, {"atoms": "Si2–N1", "group": "NH₂", "length_ang": 1.708, "bond_order": 0.83, "charge": -1.04, "hydrogen_bonds_accepted": 0, "angle_from_the_leaving_atom": 129}, {"atoms": "Si2–F3", "group": "F", "length_ang": 1.751, "bond_order": 0.44, "charge": -0.62, "hydrogen_bonds_accepted": 1, "angle_from_the_leaving_atom": 89}, {"atoms": "Si2–F4", "group": "F", "length_ang": 1.751, "bond_order": 0.45, "charge": -0.63, "hydrogen_bonds_accepted": 1, "angle_from_the_leaving_atom": 91}, {"atoms": "Si2–O11", "group": "O(P)", "length_ang": 1.721, "bond_order": 0.57, "charge": -0.97, "hydrogen_bonds_accepted": 0, "angle_from_the_leaving_atom": 116}]}, {"point": "saddle 7", "what": "Between the two ends of its descents, H21 moves from O9 to O12 and H24 moves from O12 to N1.", "unstable_mode_per_cm": "728i", "that_mode_mostly_changes": ["O9–H21", "O12–H21"], "free_energy_at_25_C_kJ_per_mol": {"ωB97M-V": 17.4, "PBE0-D3(BJ)": 12.4, "r²SCAN-D4": 2.4, "LC-ωPBE-D3(BJ)": 11.6, "ωB97M-V in C-PCM": 18.3}, "energy_without_thermal_terms_by_ωB97M-V_kJ_per_mol": -38.6, "centre": "Si2", "centre's_charge": 1.88, "centre's_neighbours": [{"atoms": "Si2–N5", "group": "NH(Si), which leaves", "length_ang": 1.728, "bond_order": 0.77, "charge": -1.18, "hydrogen_bonds_accepted": 0}, {"atoms": "Si2–N1", "group": "NH₂", "length_ang": 1.772, "bond_order": 0.68, "charge": -0.97, "hydrogen_bonds_accepted": 1, "angle_from_the_leaving_atom": 128}, {"atoms": "Si2–F3", "group": "F", "length_ang": 1.721, "bond_order": 0.48, "charge": -0.66, "hydrogen_bonds_accepted": 0, "angle_from_the_leaving_atom": 92}, {"atoms": "Si2–F4", "group": "F", "length_ang": 1.728, "bond_order": 0.46, "charge": -0.65, "hydrogen_bonds_accepted": 0, "angle_from_the_leaving_atom": 90}, {"atoms": "Si2–O10", "group": "O(P)", "length_ang": 1.706, "bond_order": 0.6, "charge": -0.98, "hydrogen_bonds_accepted": 0, "angle_from_the_leaving_atom": 120}], "other_changing_bonds": [{"atoms": "N1–H24", "length_ang": 1.534, "bond_order": 0.25}, {"atoms": "O9–H21", "length_ang": 1.226, "bond_order": 0.4}, {"atoms": "O12–H21", "length_ang": 1.189, "bond_order": 0.44}, {"atoms": "O12–H24", "length_ang": 1.07, "bond_order": 0.59}]}, "intermediate 1", "saddle 2", "intermediate 2", "saddle 3", "intermediate 3", "saddle 4", "intermediate 4", "saddle 5", "the products' complex"]}, "net_reaction": {"about": "That bond's reaction with the neutral reagent, between separate molecules in the continuum with no explicit water, each at 1 mol/L but for water, which is pure. Against eight measured equilibria, ωB97M-V's net reactions are 28 kJ/mol (109%) too favourable for the four in which HF replaces a borate's OH, and 6 (47%) off on average for the rest.", "smiles": "N[Si](F)(F)N[SiH3] + O=P(O)(O)O >> N[SiH3] + N[Si](F)(F)OP(=O)(O)O", "free_energy_at_25_C_kJ_per_mol": {"ωB97M-V": -19.2, "PBE0-D3(BJ)": -17.1, "r²SCAN-D4": -21.5, "LC-ωPBE-D3(BJ)": -17.1, "CCSD(T)": -20.6, "ωB97M-V in C-PCM": -22.7}, "energy_without_thermal_terms_by_ωB97M-V_kJ_per_mol": -19.4}, "other_saddles_or_held_points": {"about": "These are the structures' own B3LYP-D4 energies, with no thermal terms, above the reactants' complex. None is on the paths above.", "list": [{"between": ["intermediate 2", "an adduct"], "is_a_saddle": true, "energy_kJ_per_mol": -29.6, "changing_bonds_ang": ["O–H 1.18", "O–H 1.24"]}, {"between": ["intermediate 3", "an adduct"], "is_a_saddle": true, "energy_kJ_per_mol": -9.7, "changing_bonds_ang": ["Si–O 3.00"]}, {"between": ["the products' complex", "an adduct"], "is_a_saddle": true, "energy_kJ_per_mol": -8.2, "changing_bonds_ang": ["Si–N 2.83"]}, {"between": ["intermediate 1", "an adduct"], "is_a_saddle": true, "energy_kJ_per_mol": -7.1, "changing_bonds_ang": ["N–H 1.33", "O–H 1.18"]}, {"between": ["intermediate 4", "an adduct"], "is_a_saddle": true, "energy_kJ_per_mol": 0.8, "changing_bonds_ang": ["N–H 3.71"]}, {"between": ["intermediate 5", "an adduct"], "is_a_saddle": true, "energy_kJ_per_mol": 6.4, "changing_bonds_ang": ["N–H 1.32", "O–H 1.20"]}]}, "starts_in_the_search": 9162, "doubts": ["Some of these results are doubtful; see the notes after them."], "series": ["Si–NHSiH₃, with NH₂ or F on the centre, in which what changes is the number of F groups on the centre", "Si(NH₂)F₂–NHSiH₃ with each etchant"], "structures_ang": {"the separate cluster": ["N 0.248 1.161 1.427", "Si 1.192 0.328 0.321", "F 2.471 -0.463 0.915", "F 1.914 1.456 -0.581", "N 0.290 -0.795 -0.556", "Si -1.391 -0.720 -1.014", "H 0.493 2.091 1.761", "H -0.384 0.680 2.063", "H 0.787 -1.632 -0.867", "H -2.291 -1.127 0.095", "H -1.588 -1.644 -2.155", "H -1.741 0.665 -1.408"], "the reactants' complex": ["N -1.452 1.953 -2.241", "Si -0.470 2.650 -1.034", "F -1.483 3.010 0.168", "F 0.108 4.109 -1.410", "N 0.815 1.662 -0.614", "Si 2.380 1.981 0.065", "O 0.010 -1.071 -0.868", "P -1.428 -1.231 -0.424", "O -1.683 -0.294 0.850", "O -2.413 -0.578 -1.499", "O -1.908 -2.632 -0.170", "O -0.231 -4.185 1.317", "O 0.281 -0.391 2.632", "O 1.658 -2.129 1.050", "H -2.326 2.437 -2.460", "H -0.987 1.697 -3.114", "H 0.586 0.649 -0.691", "H 2.438 1.617 1.506", "H 3.408 1.184 -0.647", "H 2.673 3.426 -0.073", "H -0.939 -0.298 1.527", "H -2.110 0.334 -1.780", "H -0.040 -4.986 0.806", "H -0.866 -3.666 0.757", "H 0.887 -1.011 2.146", "H 0.776 0.440 2.706", "H 1.134 -2.945 1.219", "H 1.183 -1.733 0.278"], "saddle 1": ["N 1.497 -2.040 -1.424", "Si 2.302 -0.841 -0.457", "F 2.498 -1.338 1.070", "F 3.870 -1.057 -0.935", "N 2.185 0.818 -0.791", "Si 0.929 2.008 -0.634", "O 0.196 -0.435 0.404", "P -1.162 -0.924 -0.060", "O -1.372 -2.303 0.745", "O -1.049 -1.311 -1.593", "O -2.344 -0.029 0.143", "O -2.227 1.403 2.557", "O 0.384 0.381 3.011", "O -3.248 1.759 -1.720", "H 1.302 -2.911 -0.922", "H 2.025 -2.292 -2.263", "H 3.051 1.195 -1.179", "H -0.284 1.703 -1.425", "H 0.543 2.321 0.760", "H 1.528 3.244 -1.210", "H -2.253 -2.698 0.629", "H -0.085 -1.622 -1.751", "H -1.335 1.108 2.841", "H -2.346 0.937 1.701", "H 0.372 -0.413 3.564", "H 0.373 0.043 2.083", "H -2.897 1.114 -1.061", "H -2.454 2.180 -2.083"], "intermediate 1": ["N -0.205 -1.804 1.433", "Si -1.448 -0.778 0.359", "F -2.603 0.144 -0.504", "F -2.643 -1.369 1.316", "N -0.948 -1.566 -1.076", "Si -1.522 -1.272 -2.686", "O 0.288 2.820 1.513", "P -0.512 2.087 0.479", "O -0.009 2.073 -0.936", "O -1.997 2.719 0.525", "O -0.709 0.589 0.988", "O 2.435 -0.834 0.770", "O 2.315 1.321 2.542", "O 1.924 0.357 -1.687", "H -0.318 -1.596 2.430", "H -0.317 -2.818 1.334", "H -0.198 -2.253 -1.014", "H -1.316 0.126 -3.136", "H -2.963 -1.595 -2.850", "H -0.744 -2.168 -3.581", "H 2.439 -0.068 1.391", "H -2.621 2.193 -0.007", "H 0.780 -1.563 1.193", "H 2.294 -0.428 -0.118", "H 3.114 1.870 2.544", "H 1.600 1.907 2.183", "H 2.669 0.902 -1.978", "H 1.216 1.006 -1.427"], "saddle 2": ["N 0.902 1.851 0.934", "Si -0.038 1.161 -0.571", "F -0.265 2.769 -0.996", "F -1.534 0.840 -1.281", "N 1.193 0.737 -1.693", "Si 1.945 -0.807 -1.856", "O -1.169 -2.602 0.283", "P -0.784 -1.357 1.219", "O 0.233 -1.868 2.205", "O -2.036 -0.733 1.788", "O -0.082 -0.344 0.240", "O 2.436 -0.295 2.261", "O -2.572 -1.657 -1.796", "O -1.914 1.878 1.343", "H 1.497 1.134 1.391", "H 0.234 2.188 1.635", "H 1.487 1.455 -2.353", "H 0.986 -1.900 -2.158", "H 2.710 -1.216 -0.649", "H 2.902 -0.711 -2.990", "H -1.745 -2.334 -0.487", "H 1.495 2.647 0.682", "H 1.658 -0.913 2.252", "H -2.669 2.154 0.804", "H -2.279 -0.728 -1.691", "H -3.529 -1.638 -1.642", "H -2.082 0.921 1.561", "H 3.021 -0.631 1.566"], "intermediate 2": ["N 1.106 1.557 1.311", "Si -0.022 1.300 -0.251", "F 0.111 2.963 -0.529", "F -1.288 1.216 -1.422", "N 1.315 0.845 -1.307", "Si 1.813 -0.742 -1.708", "O -1.778 -2.353 0.023", "P -1.186 -1.307 1.079", "O -0.367 -2.103 2.057", "O -2.312 -0.470 1.667", "O -0.267 -0.361 0.231", "O -2.680 -0.995 -2.086", "O 2.118 -1.064 2.377", "O -1.468 1.806 0.989", "H 1.500 0.666 1.658", "H 0.620 1.996 2.097", "H 1.751 1.599 -1.832", "H 0.746 -1.600 -2.296", "H 2.383 -1.511 -0.567", "H 2.892 -0.630 -2.732", "H -2.167 -1.908 -0.786", "H 1.897 2.163 1.077", "H -2.325 -1.356 -2.913", "H -2.131 2.375 0.566", "H 1.225 -1.485 2.267", "H 2.631 -1.390 1.623", "H -1.954 0.963 1.328", "H -2.165 -0.173 -1.922"], "saddle 3": ["N 0.209 2.475 -0.336", "Si 0.060 0.587 -0.775", "F -0.141 1.079 -2.387", "F 1.755 0.563 -0.938", "N -0.087 -1.202 -1.219", "Si 1.253 -2.052 -1.980", "O -0.502 -2.096 1.078", "P -0.121 -0.861 1.976", "O -1.284 -0.478 2.878", "O 1.178 -1.097 2.717", "O 0.097 0.318 0.930", "O -2.943 1.048 1.574", "O 3.321 -0.165 1.312", "O -1.807 0.723 -0.663", "H 0.486 3.039 -1.145", "H 0.913 2.622 0.393", "H -0.947 -1.357 -1.752", "H 2.327 -2.258 -0.986", "H 1.795 -1.349 -3.167", "H 0.742 -3.376 -2.418", "H -0.333 -1.787 -0.038", "H -0.666 2.873 0.018", "H -2.358 0.447 2.143", "H -2.304 0.881 0.236", "H 2.875 0.121 0.494", "H 2.574 -0.521 1.858", "H -2.269 1.175 -1.387", "H -3.825 0.646 1.585"], "intermediate 3": ["N -2.093 0.833 -1.108", "Si -0.742 0.940 0.217", "F -1.251 2.511 0.582", "F -1.796 0.291 1.378", "N 0.608 1.138 1.595", "Si 1.640 -0.314 1.937", "O -1.207 -1.495 -2.213", "P -0.083 -1.793 -1.220", "O -0.331 -3.046 -0.386", "O 1.302 -1.802 -1.880", "O -0.049 -0.564 -0.172", "O 2.352 0.530 -1.966", "O -2.100 -2.521 1.588", "O 0.383 1.726 -1.022", "H -1.937 -0.037 -1.676", "H -3.029 0.783 -0.698", "H 1.211 1.938 1.363", "H 2.532 -0.562 0.795", "H 0.783 -1.447 2.315", "H 2.460 0.086 3.109", "H 0.131 1.431 2.457", "H -2.087 1.633 -1.745", "H 3.092 0.543 -1.339", "H 1.249 1.249 -1.406", "H -2.051 -1.548 1.605", "H -1.457 -2.763 0.867", "H 0.481 2.691 -1.030", "H 1.989 -0.431 -1.947"], "saddle 4": ["N 0.741 -1.576 1.879", "Si 0.996 -0.617 0.238", "F 1.125 -2.110 -0.551", "F 2.669 -0.583 0.519", "N 1.283 0.259 -1.466", "Si 1.154 2.051 -1.563", "O -1.889 -2.305 1.162", "P -2.100 -1.074 0.285", "O -2.738 -1.378 -1.068", "O -2.850 0.052 1.038", "O -0.673 -0.442 -0.032", "O -1.222 1.685 1.987", "O -0.946 -0.865 -3.041", "O 0.913 0.983 1.099", "H -1.228 1.601 2.954", "H 0.763 -0.982 2.712", "H 2.188 -0.044 -1.844", "H 1.308 2.401 -2.995", "H -0.181 2.459 -1.094", "H 2.252 2.656 -0.787", "H -0.197 -2.028 1.838", "H 1.443 -2.308 2.013", "H 1.684 1.255 1.617", "H 0.565 -0.150 -2.100", "H -1.627 -1.038 -2.331", "H -1.367 -0.238 -3.646", "H -1.946 0.992 1.611", "H -0.120 1.341 1.568"], "intermediate 4": ["N -1.837 0.993 -1.288", "Si -0.710 0.992 0.260", "F -1.334 2.518 0.698", "F -2.002 0.259 1.136", "N 0.313 0.989 1.924", "Si 1.622 -0.250 2.082", "O -0.858 -1.413 -2.306", "P -0.018 -1.771 -1.102", "O -0.349 -3.061 -0.398", "O 1.528 -1.880 -1.526", "O -0.044 -0.583 -0.070", "O 2.333 0.556 -2.237", "O -2.052 -2.477 1.690", "O 0.603 1.736 -0.599", "H -1.630 0.155 -1.870", "H -2.831 0.968 -1.046", "H 0.712 1.927 2.046", "H 2.529 -0.161 0.928", "H 1.017 -1.576 2.279", "H 2.364 0.129 3.310", "H -0.348 0.889 2.703", "H -1.688 1.821 -1.870", "H 1.885 -1.005 -1.862", "H 1.683 1.044 -1.656", "H -2.082 -1.509 1.569", "H -1.442 -2.766 0.969", "H 0.559 2.702 -0.619", "H 2.075 0.772 -3.146"], "saddle 5": ["N 0.919 0.131 1.620", "Si 0.707 -0.152 -0.286", "F 0.441 -0.750 -1.829", "F 1.917 -1.258 -0.096", "N -0.503 -2.838 0.838", "Si 0.733 -4.032 0.980", "O -0.002 2.513 -2.298", "P 1.130 2.679 -1.316", "O 2.394 3.312 -1.803", "O 0.632 3.540 -0.054", "O 1.501 1.257 -0.682", "O -2.216 1.005 -2.251", "O -1.606 2.557 1.037", "O -0.921 0.116 -0.021", "H 0.524 -0.650 2.153", "H 0.449 0.981 1.947", "H -1.029 -2.568 1.668", "H 1.738 -3.569 1.969", "H 0.266 -5.375 1.437", "H 1.357 -4.213 -0.352", "H -1.132 -2.882 0.038", "H -0.233 3.230 0.341", "H -2.222 0.475 -3.062", "H -1.409 1.585 -2.322", "H -2.409 2.869 0.592", "H -1.472 1.635 0.708", "H -1.456 0.194 -0.847", "H 1.904 0.207 1.892"], "the products' complex": ["N 1.100 1.010 1.793", "Si 1.381 -0.629 0.813", "F 1.708 -2.095 0.016", "F 2.943 -0.536 1.289", "N -2.486 -0.242 0.685", "Si -2.945 -1.582 -0.346", "O -0.961 1.664 -0.421", "P 0.153 1.165 -1.446", "O 1.018 2.349 -1.774", "O -0.464 0.406 -2.588", "O 1.025 0.115 -0.615", "O 2.580 3.074 0.319", "O 0.631 -2.149 -2.696", "O 0.227 -1.316 1.786", "H 0.130 1.335 1.731", "H 1.690 1.774 1.415", "H -1.843 -0.507 1.438", "H -1.700 -2.262 -0.765", "H -3.830 -2.569 0.328", "H -3.662 -1.034 -1.521", "H -1.583 0.934 -0.062", "H 1.319 0.911 2.788", "H 3.482 2.781 0.123", "H 0.057 -2.255 1.618", "H 0.220 -1.253 -2.708", "H 1.027 -2.200 -1.808", "H -3.269 0.271 1.099", "H 2.053 2.843 -0.492"], "saddle 6": ["N 1.559 -1.833 -1.912", "Si 0.987 -0.414 -2.667", "F 0.520 -0.898 -4.142", "F 2.178 0.623 -3.004", "N -0.365 0.364 -2.030", "Si -1.947 0.560 -2.714", "O -0.190 1.049 0.795", "P 1.137 0.388 1.111", "O 0.856 -1.054 1.760", "O 1.879 1.132 2.308", "O 2.086 0.287 -0.045", "O 0.298 1.643 4.373", "O -0.353 -2.663 0.002", "O -1.908 1.466 2.793", "H 1.890 -2.576 -2.530", "H 2.221 -1.677 -1.150", "H -0.301 0.676 -1.046", "H -2.742 1.356 -1.749", "H -2.632 -0.740 -2.945", "H -1.896 1.270 -4.017", "H 0.359 -1.667 1.143", "H 1.301 1.315 3.111", "H -0.580 1.594 3.913", "H 0.292 0.915 5.013", "H -1.224 -2.313 -0.243", "H 0.236 -2.445 -0.768", "H -1.317 1.326 2.000", "H -2.344 2.318 2.641"], "intermediate 5": ["N -1.236 1.043 -2.561", "Si -0.953 0.670 -0.918", "F 0.724 1.142 -1.095", "F -2.625 0.181 -0.735", "N -1.081 1.703 0.465", "Si 0.095 2.792 1.098", "O 0.953 -1.034 1.486", "P 0.114 -1.901 0.470", "O 0.897 -3.011 -0.142", "O -1.061 -2.477 1.333", "O -0.473 -0.953 -0.606", "O 2.898 0.071 0.154", "O 3.350 -2.323 -1.129", "O -3.167 -1.006 1.597", "H -2.136 0.919 -3.011", "H -0.511 1.383 -3.183", "H -1.995 1.739 0.912", "H 0.561 3.804 0.112", "H 1.304 2.123 1.641", "H -0.552 3.526 2.220", "H 2.459 -2.638 -0.835", "H -1.871 -1.877 1.492", "H 2.260 0.553 -0.414", "H 1.763 -0.590 1.057", "H 3.298 -2.284 -2.096", "H 3.169 -0.715 -0.380", "H -3.092 -0.492 0.760", "H -3.093 -0.350 2.308"], "saddle 7": ["N 1.313 -1.548 -1.158", "Si 1.454 0.186 -0.818", "F 0.635 0.517 -2.295", "F 2.249 -0.179 0.672", "N 2.754 1.241 -1.244", "Si 4.162 1.595 -0.313", "O -1.822 1.647 1.339", "P -1.326 1.289 -0.128", "O -2.151 0.077 -0.629", "O 0.146 0.788 0.098", "O -1.435 2.511 -0.970", "O -1.148 -2.118 -0.550", "O -2.331 -0.460 2.858", "O -4.184 -1.013 0.908", "H 1.344 -1.794 -2.148", "H 1.964 -2.147 -0.651", "H 2.676 1.713 -2.143", "H 4.977 2.557 -1.104", "H 3.868 2.233 0.997", "H 5.013 0.406 -0.044", "H -1.652 -1.041 -0.571", "H -4.972 -0.456 0.998", "H -1.198 -2.456 0.359", "H -0.114 -1.951 -0.765", "H -1.633 -1.131 2.813", "H -3.047 -0.790 2.261", "H -3.597 -0.532 0.282", "H -1.944 0.855 1.947"]}, "notes_on_the_results": {"doubts": ["For saddle 6: the surface is so flat that the vibrations don't confirm it as a saddle."]}, "run_times": ["search by a learned potential (OrbMol-v2) plus a model of solvation (28 atoms): 931 s on 32 vCPUs (AMD EPYC).", "convergence of saddles, with the descents to their ends, by B3LYP-D4 in C-PCM water, in PySCF, 13 runs (28 atoms): 294 to 1,660 s each on 16 vCPUs (AMD EPYC, Intel Xeon).", "relaxation of the lowest candidates by B3LYP-D4 in C-PCM water, in PySCF, 7 runs (28 atoms): 359 to 1,009 s each on 16 vCPUs (AMD EPYC, Intel Xeon).", "vibrations by B3LYP-D4 in C-PCM water, in PySCF, 14 runs (28 atoms): 663 to 1,166 s each on 32 vCPUs (AMD EPYC, Intel Xeon).", "def2-TZVPD single points in PySCF, in four functionals in SMD water, and in ωB97M-V also in C-PCM and a vacuum, 19 runs (28 atoms): 590 to 931 s each on 8 vCPUs (AMD EPYC, Intel Xeon).", "search by a learned potential (OrbMol-v2) plus a model of solvation, 3 runs (12 to 16 atoms): 94 to 438 s each on 16 vCPUs (AMD EPYC).", "relaxation of the lowest candidates by B3LYP-D4 in C-PCM water, in PySCF, 5 runs (7 to 16 atoms): 19 to 280 s each on 4 vCPUs (AMD EPYC).", "vibrations by B3LYP-D4 in C-PCM water, in PySCF, 3 runs (7 to 12 atoms): 32 to 238 s each on 4 vCPUs (AMD EPYC).", "vibrations by B3LYP-D4 in C-PCM water, in PySCF, 2 runs (13 to 16 atoms): 142 to 207 s each on 16 vCPUs (AMD EPYC).", "search by a learned potential (OrbMol-v2) plus a model of solvation, 2 runs (7 to 8 atoms): 22 to 161 s each on 4 vCPUs (AMD EPYC).", "def2-TZVPD single points in PySCF, in four functionals in SMD water, and in ωB97M-V also in C-PCM and a vacuum, 5 runs (7 to 16 atoms): 45 to 262 s each on 4 vCPUs (AMD EPYC)."]}